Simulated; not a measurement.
{"formula": "Ti3PdPtIn3", "space_group": "P-6", "property": "a calculation that gave no result", "of": {"calculation": "magnetocrystalline anisotropy", "settings": {"functional": "r2SCAN", "self-consistent": false}}, "method": {"name": "magnetocrystalline anisotropy, for the crystal as relaxed in r²SCAN", "program": "dft"}, "notes": ["The remaining notes are on the crystal's structure and ground state.", "r²SCAN can give a metal moments that are too large, or that the real one lacks, and can choose the wrong order."], "caution": "The crystal's structure or ground state is in some doubt; see the notes after the results.", "structure": {"cell": {"a": 7.414, "c": 3.045}, "sites": [["Ti", "3j", 0.0755, 0.3375, 0], ["Pd", "1b", 0, 0, 0.5], ["Pt", "1d", "1/3", "2/3", 0.5], ["In", "3k", 0.4255, 0.3283, 0.5]], "relaxed_in": "r²SCAN", "starting_structure": "a calculated one from the Open Quantum Materials Database"}, "ground_state": {"method": "r²SCAN", "program": "dft", "energy_above_hull_meV_per_atom": 12, "magnetic_order": "ferrimagnetic", "kind_of_order_is_decided_in_this_method": false}, "notes_on_the_results": {"notes": ["The anisotropy is not settled, since the spins' response to spin–orbit coupling could not be solved.", "The remaining notes are on the crystal's structure and ground state.", "The magnetic order is undecided, since the lowest states are too close to rank with confidence."]}, "run_times": {"this_calculation": ["r²SCAN single point with force-theorem magnetic anisotropy, stopped by an error (8 atoms, 300 k-points, spin-polarised): 80 s on 16 vCPUs (AMD EPYC)."]}}